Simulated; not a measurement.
{"formula": "GeSiO4", "space_group": "P3_121", "property": "Seebeck coefficient against doping and temperature", "of": {"carriers": "electrons"}, "method": {"name": "Boltzmann equation at a constant relaxation time, on HSE06's bands with spin–orbit coupling, as our own script fitted them to its levels and r²SCAN's", "program": "The DFT code and BoltzTraP2 26.3.1", "known_error": "In our only tests with gaps over 1 eV in r²SCAN, on three oxides and TiCoSb, whose gaps reach 2.2 eV, it fell short of all 14 measured coefficients, typically by a third. Our checks add no k-points between the lines that a note describes, so a value can occasionally be off by several times what they show, above all where many bands cross near an edge, as in a supercell."}, "notes": ["Each mass is that of one parabolic band with as many electrons and the same conductivity or Seebeck coefficient.", "The values without an axis are for grains of all orientations side by side.", "While one sign of carrier conducts, the coefficient depends on how the relaxation time changes with energy, and not on its length. The second set of values has scattering in proportion to the density of states, which in doped crystals missed measurements by more, nearly always falling short, and sometimes had the wrong sign.", "The highest power factor is sought among the dopings of 10¹⁷ to 10²¹ per cm³ that give the coefficient the carriers' own sign, and leave the Fermi level within 0.5 eV of the gap.", "Doping only moves the Fermi level in the static crystal's bands, which is crude at 10²¹ per cm³. Phonon drag and polarons are left out, and whether the crystal can be so doped or so heated isn't calculated.", "The remaining notes are on the crystal's structure and ground state.", "The gap in r²SCAN is typically 20 to 30% too narrow, by our tests."], "structure": {"cell": {"a": 4.95, "c": 11.063}, "sites": [["Ge", "3a", 0.4577, 0, "1/3"], ["Si", "3b", 0.4588, 0, "5/6"], ["O", "6c", 0.1063, 0.7015, 0.2791], ["O", "6c", 0.1254, 0.7195, 0.7867]], "relaxed_in": "r²SCAN", "starting_structure": "an ordered model of a disordered alloy, made by putting other elements into a structure from the Materials Project or the Crystallography Open Database and relaxing it with the learned potential PET-OMat"}, "values": {"net_doping_per_cm3": [1e+18, 1e+19, 1e+20, 1e+21], "seebeck_coefficient_microvolt_per_K": {"300 K": [-399, -209, -66, null], "600 K": [-489, -294, -121, null], "900 K": [-542, -346, -162, null]}, "seebeck_coefficient_with_scattering_by_density_of_states_microvolt_per_K": {"300 K": [-354, -168, -43, null], "600 K": [-442, -248, -85, null], "900 K": [-494, -298, -120, null]}, "seebeck_coefficient_by_axis_microvolt_per_K": {"a": {"300 K": [-399, -209, -66, null], "600 K": [-489, -294, -120, null], "900 K": [-542, -346, -162, null]}, "c": {"300 K": [null, null, -66, null], "600 K": [-489, -294, -121, null], "900 K": [-542, -346, -162, null]}}, "conductivity_over_relaxation_time_1e18_per_ohm_m_s": {"300 K": [0.058, 0.57, 5.5, null], "600 K": [0.056, 0.56, 5.5, null], "900 K": [0.055, 0.55, 5.3, null]}, "conductivity_over_relaxation_time_by_axis_1e18_per_ohm_m_s": {"a": {"300 K": [0.057, 0.56, 5.4, null], "600 K": [0.055, 0.55, 5.3, null], "900 K": [0.054, 0.54, 5.2, null]}, "c": {"300 K": [null, null, 5.8, null], "600 K": [0.059, 0.58, 5.7, null], "900 K": [0.057, 0.57, 5.5, null]}}, "fermi_level_above_the_conduction_band_bottom_eV": {"300 K": [-0.05, 0.01, 0.16, null], "600 K": [-0.16, -0.04, 0.14, null], "900 K": [-0.29, -0.11, 0.12, null]}, "conductivity_mass_in_electron_masses": {"300 K": [0.49, 0.49, 0.51, null], "600 K": [0.5, 0.5, 0.52, null], "900 K": [0.51, 0.51, 0.53, null]}, "seebeck_mass_in_electron_masses": {"300 K": [0.48, 0.48, 0.49, null], "600 K": [0.48, 0.48, 0.49, null], "900 K": [0.49, 0.49, 0.49, null]}, "highest_power_factor_over_relaxation_time_1e10_W_per_m_K2_s": {"300 K": 2.9, "600 K": 8.0, "900 K": 14}, "doping_at_that_power_factor_per_cm3": {"300 K": 3e+19, "600 K": 8e+19, "900 K": 1e+20}, "seebeck_coefficient_at_that_power_factor_microvolt_per_K": {"300 K": -134, "600 K": -133, "900 K": -136}, "gap_of_these_bands_eV": 6.51}, "ground_state": {"method": "r²SCAN", "program": "dft", "energy_above_hull_meV_per_atom": 41, "magnetic_order": "none"}, "notes_on_the_results": {"notes": ["The bands are r²SCAN's, corrected by a fit to HSE06's own levels at 37 k-points. Near the edges the fit misses a point that is left out of it by about 3 meV, on average.", "The bands have a gap of 6.51 eV, against a gap of 5.27 eV in r²SCAN with spin–orbit coupling.", "Within 0.3 eV of their bottom, the conduction bands have minima at Γ (one valley).", "The sums count the calculated bands' states within 1.2 eV of the band edges, with BoltzTraP2's limit on the Fermi function's argument (fd._FD_XMAX) set to 60. For the second set, our script finds the mean squared velocity at each energy in bins of 0.005 meV, on up to eight randomly shifted k-meshes.", "BoltzTraP2 interpolated the bands from 217 k-points that symmetry leaves distinct, and misses further points near the edges by about 1 meV. The crystal's lattice planes lie up to 11.1 Å apart, so each k-point near a band edge was put on a line of 12 across the zone, at right angles to those planes. As a check, the sums were repeated with lines of half as many, and with a Fourier series that is smoother from one line to the next, each time with other random shifts. That changes the given tables of Seebeck coefficients and conductivities by 4% or less, with a coefficient's size taken as at least 86 μV/K and at most 500. Any that it changes by over 5%, or doesn't give, is null, as is an axis's coefficient wherever its conductivity is. So is any mass or power factor that rests on one, or itself changes by over 10%, or whose best doping isn't settled.", "A Seebeck coefficient is also null where the Fermi level would lie over 0.5 eV beyond the gap, which wasn't calculated."]}, "run_times": {"this_property": ["r²SCAN+SOC single point with band energies, 6 runs (18 atoms, 50 k-points): from 11 s (bands at 7 k-points) to 76 s (bands at 77 k-points) on 16 vCPUs, summing to 4.0 min.", "Gaussian-process model of a hybrid's correction to the bands, 3 runs: 2 s each on 4 vCPUs (AMD EPYC), summing to 6 s.", "HSE06+SOC single point with band energies, 3 runs (18 atoms, 36 k-points, light settings): from 3.8 min (bands at 9 k-points) to 4.4 min (bands at 12 k-points) on 16 vCPUs (AMD EPYC), summing to 13 min.", "BoltzTraP2, band interpolation and Boltzmann transport, 3 runs (18 atoms, 30 bands): from 45 s (142 irreducible k-points) to 52 s (217 irreducible k-points) on 4 vCPUs (AMD EPYC), summing to 2.4 min.", "BoltzTraP2, band interpolation and search for valleys (18 atoms, 30 bands, 68 irreducible k-points): 4 s on 4 vCPUs (AMD EPYC).", "Together these used 4.6 vCPU-hours."]}}